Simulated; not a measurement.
{"reaction": "Mg(acac)2(OH2) → Mg(acac)2 + H2O", "what": "Loss of OH2 from bis(acetylacetonato)(aqua)magnesium as a neutral molecule, in the gas", "ligands": {"acac": "acetylacetonato", "OH2": "aqua"}, "about": "Each species is calculated as one uncharged molecule in vacuum, in its lowest form found, whatever its form in a real solid, liquid or vapour. Molecules are chosen to fill series, and some have never been made.", "series": ["Loss of L from Mg(acac)2L as a neutral molecule, in the gas"], "method": {"program": "The DFT code, in Gaussian basis sets, with all electrons and scalar relativity (X2C).", "structures": "Shapes, conformers and spins were searched with the learned potential OrbMol-v2. The lowest few of each spin were then relaxed in PBE0-D3(BJ), which also gave the harmonic vibrations. That used x2c-TZVPPall on C and H, and the energies' basis on other atoms.", "energies": "Single points on those structures, each with a search for lower electronic states, in x2c-TZVPPall (quadruple zeta from K on) with added diffuse functions, and with no counterpoise correction. Open shells are unrestricted, and so is a singlet where that lowers it. Each species has the spin that is lowest in ωB97M-V, which is the main method. ωB97M(2) is a double hybrid.", "CCSD(T)": "On restricted Hartree–Fock orbitals, in x2c-TZVPPall, plus MP2's change on going to x2c-QZVPPall with added diffuse functions. Hf to Hg instead have cc-pwCVTZ-PP and cc-pwCVQZ-PP, with core potentials. The valence is correlated, with any shells just under it, and the rest is frozen. It isn't extrapolated to a complete basis.", "thermal_terms": "An ideal gas at 1 bar, of rigid rotors with PBE0-D3(BJ)'s unscaled harmonic vibrations. The entropy of modes under about 100 cm⁻¹ is damped by Grimme's formula. Only one conformer counts, so entropies and free energies of floppy molecules are rough. All the methods share these terms, and the spin–orbit shift.", "charges_and_bond_orders": "Intrinsic charges and spin populations come from the DFT code's own form of intrinsic atomic orbitals, and bond orders are Wiberg–Mayer indices in similar orbitals.", "spin_orbit_coupling": "Only degenerate radicals' first-order lowering is counted, from their PBE0 orbitals, or for a free atom from the DFT code's built-in PBE atom."}, "check_against_measurements": "This reaction counts as unchecked, as the check had too few cases like it. On 25 measured binding enthalpies of neutral ligands (mostly CO on transition metals, and amines and ethers on group 13), ωB97M-V is off by a mean of 13 kJ/mol (12%), and misses the marks that were set beforehand.", "check_of_the_search": "Of 139 random reactions that were searched again, with 2.5 times the effort and other random starts, 0 of 263 species and 2 of 32 saddles came out over 4 kJ/mol lower. The largest fall in a barrier was 41 kJ/mol (13%). The reaction enthalpies moved by a mean of 0.1 kJ/mol (0.04%). That leaves out 1 whose repeat hadn't ended.", "products_less_reactants": {"enthalpy_at_298_K_kJ_per_mol": {"ωB97M-V": 41.2, "PBE0-D3(BJ)": 38.1, "r²SCAN-D4": 43.9, "ωB97M(2)": 41.1, "CCSD(T)": 40.5}, "agreement": "The 5 values agree on its sign. They span 6 kJ/mol, or 14% of ωB97M-V's.", "its_parts_kJ_per_mol": {"ωB97M-V electronic energy": 47.7, "spin–orbit shift": 0.0, "PBE0-D3(BJ) zero-point energy": -8.1, "heating to 298 K": 1.7}, "PBE0-D3(BJ)_entropy_at_298_K_J_per_mol_K": 117, "ωB97M-V_Gibbs_energy_at_1_bar_kJ_per_mol": {"298 K": 6, "500 K": -18, "700 K": -42}, "D3(BJ)_dispersion's_part_of_PBE0's_value_kJ_per_mol": 8.0}, "the_broken_bond_in_PBE0-D3(BJ)": {"ligand": "OH2", "distances_Å": {"Mg–O": 2.122}, "bond_order": 0.11, "relaxed_force_constant_N_per_m": 54, "ligand's_intrinsic_charge_e": 0.02, "ligand's_Bader_charge_e": 0.01, "electronic_energy_to_part_the_unrelaxed_fragments_kJ_per_mol": 78, "their_relaxation_afterwards_kJ_per_mol": {"the rest": -32, "the ligand": -1}}, "ceilings_on_the_rate": {"method": "A rough ceiling, as no path was searched: the equilibrium constant, times the rate at which the two products would rejoin if every collision of hard spheres 5 Å across did so, and at most kT/h. A barrier to rejoining, a change of spin or the need to line up makes the real rate lower, perhaps by powers of ten. It's the forward rate alone, in the high-pressure limit, so a small molecule at a reactor's pressure can be far slower, and a surface far faster. The rates aren't checked against measurements, and an error of 10 kJ/mol changes one 8-fold at 300 °C. The methods share their entropies, whose error can be tenfold too, and isn't in the spread.", "200 °C": {"log10_of_the_rate_per_s": {"ωB97M-V": 11.6, "PBE0-D3(BJ)": 12.0, "r²SCAN-D4": 11.3, "ωB97M(2)": 11.7, "CCSD(T)": 11.7}, "spread_across_methods_in_powers_of_ten": 0.6, "in_ωB97M-V": {"set_by": "the products' parting", "ΔH_kJ_per_mol": 39, "log10_of_the_prefactor_of_exp(−ΔH/RT)_per_s": 16.0}}, "300 °C": {"log10_of_the_rate_per_s": {"ωB97M-V": 12.4, "PBE0-D3(BJ)": 12.7, "r²SCAN-D4": 12.2, "ωB97M(2)": 12.4, "CCSD(T)": 12.5}, "spread_across_methods_in_powers_of_ten": 0.5, "in_ωB97M-V": {"set_by": "the products' parting", "ΔH_kJ_per_mol": 38, "log10_of_the_prefactor_of_exp(−ΔH/RT)_per_s": 15.8}}, "400 °C": {"log10_of_the_rate_per_s": {"ωB97M-V": 12.9, "PBE0-D3(BJ)": 13.1, "r²SCAN-D4": 12.7, "ωB97M(2)": 12.9, "CCSD(T)": 13.0}, "spread_across_methods_in_powers_of_ten": 0.4, "at the cap that kT/h sets": ["PBE0-D3(BJ)"], "in_ωB97M-V": {"set_by": "the products' parting", "ΔH_kJ_per_mol": 36, "log10_of_the_prefactor_of_exp(−ΔH/RT)_per_s": 15.7}}}, "species": [{"species": "Mg(acac)2(OH2)", "name": "bis(acetylacetonato)(aqua)magnesium", "formula": "C10H16MgO5", "spin": "singlet", "starts_relaxed": {"by the learned potential": 48, "by DFT, until clearly higher": 3}, "in_PBE0-D3(BJ)": {"bonds_to_the_centre": [{"ligand": "acac", "count": 1, "binds": "by 2 of its 2 possible donor atoms", "distances_Å": {"Mg–O": [1.968, 2.017]}, "sum_of_those_bonds'_orders": 0.28, "ligand's_intrinsic_charge_e": -0.83}, {"ligand": "acac", "count": 1, "binds": "by 2 of its 2 possible donor atoms", "distances_Å": {"Mg–O": [1.972, 1.989]}, "sum_of_those_bonds'_orders": 0.29, "ligand's_intrinsic_charge_e": -0.84}, {"ligand": "OH2", "count": 1, "distances_Å": {"Mg–O": 2.122}, "bond_order": 0.11, "relaxed_force_constant_N_per_m": 54, "ligand's_intrinsic_charge_e": 0.02}], "angles_degrees": {"O–Mg–O": [77, 87, 89, 90, 99, 110, 118, 131, 164]}, "centre's_charge_e": {"intrinsic": 1.65, "Bader": 1.77}, "dipole_moment_D": 2.08, "highest_filled_level_eV": -6.28, "orbital_gap_eV": 5.38, "zero_point_energy_kJ_per_mol": 659.2, "entropy_at_298_K_J_per_mol_K": 619, "strongest_harmonic_infrared_bands_[cm⁻¹,km/mol]": [[1455, 345], [1515, 226], [1539, 541], [1573, 883], [1661, 994]], "atoms_Å": "Mg 0.000 0.000 0.000; C 2.343 -3.358 1.209; C 1.409 -2.190 1.338; O 1.062 -1.636 0.260; C 0.986 -1.798 2.617; C 0.090 -0.754 2.863; C -0.314 -0.459 4.279; O -0.427 -0.022 1.971; H 1.877 -4.115 0.574; H 2.604 -3.799 2.169; H 3.251 -3.030 0.699; H 1.360 -2.354 3.465; H 0.167 -1.118 5.000; H -1.398 -0.557 4.371; H -0.064 0.578 4.511; C 0.294 0.412 -4.252; C 0.446 0.749 -2.796; O -0.138 -0.018 -1.984; C 1.209 1.870 -2.437; C 1.425 2.289 -1.118; C 2.255 3.517 -0.873; O 0.972 1.713 -0.090; H 0.778 1.135 -4.906; H -0.768 0.351 -4.497; H 0.719 -0.578 -4.429; H 1.657 2.450 -3.231; H 3.121 3.242 -0.266; H 2.595 3.988 -1.794; H 1.671 4.232 -0.290; O -2.095 0.336 0.029; H -2.507 0.962 -0.567; H -2.261 0.613 0.936"}}, {"species": "Mg(acac)2", "name": "bis(acetylacetonato)magnesium", "formula": "C10H14MgO4", "spin": "singlet", "starts_relaxed": {"by the learned potential": 32, "by DFT, until clearly higher": 1}, "in_PBE0-D3(BJ)": {"bonds_to_the_centre": [{"ligand": "acac", "count": 2, "binds": "by 2 of its 2 possible donor atoms", "distances_Å": {"Mg–O": [1.942, 1.942]}, "sum_of_those_bonds'_orders": 0.32, "ligand's_intrinsic_charge_e": -0.83}], "angles_degrees": {"O–Mg–O": [93, 118]}, "centre's_charge_e": {"intrinsic": 1.66, "Bader": 1.77}, "dipole_moment_D": 0.0, "highest_filled_level_eV": -6.64, "orbital_gap_eV": 5.39, "zero_point_energy_kJ_per_mol": 594.4, "entropy_at_298_K_J_per_mol_K": 547, "strongest_harmonic_infrared_bands_[cm⁻¹,km/mol]": [[547, 156], [1452, 447], [1520, 630], [1573, 917], [1651, 1184]], "atoms_Å": "Mg 0.000 0.000 0.000; C -1.917 2.433 2.884; C -1.479 1.197 2.156; O -0.734 1.383 1.150; C -1.909 -0.053 2.619; C -1.576 -1.283 2.035; C -2.111 -2.546 2.641; O -0.843 -1.427 1.013; H -2.450 3.083 2.188; H -1.032 2.980 3.217; H -2.553 2.216 3.739; H -2.544 -0.071 3.492; H -1.272 -3.189 2.917; H -2.732 -2.364 3.515; H -2.689 -3.083 1.887; C 4.027 -0.095 -1.298; C 2.530 -0.033 -1.365; O 1.925 -0.063 -0.254; C 1.909 0.052 -2.618; C 0.524 0.116 -2.825; C 0.000 0.206 -4.227; O -0.348 0.107 -1.908; H 4.389 0.743 -0.698; H 4.321 -1.009 -0.778; H 4.495 -0.068 -2.280; H 2.545 0.069 -3.491; H -0.595 1.116 -4.325; H 0.792 0.207 -4.973; H -0.672 -0.635 -4.408"}}, {"species": "H2O", "name": "water", "formula": "H2O", "smiles": "O", "spin": "singlet"}], "run_times": ["search over shapes, conformers and spins, with the learned potential OrbMol-v2, 3 runs (3 to 32 atoms): 13 to 345 s each on 4 vCPUs (AMD EPYC).", "PBE0-D3(BJ) relaxations and vibrations, in the DFT code, 2 runs (29 to 32 atoms): 224 to 512 s each on 16 vCPUs (AMD EPYC).", "single points in four functionals, with PBE0's charges and bond orders, in the DFT code, 2 runs (29 to 32 atoms): 150 to 219 s each on 16 vCPUs (AMD EPYC).", "PBE0-D3(BJ) relaxations and vibrations, in the DFT code (3 atoms): 7 s on 4 vCPUs (AMD EPYC).", "single points in four functionals, with PBE0's charges and bond orders, in the DFT code (3 atoms): 13 s on 4 vCPUs (AMD EPYC).", "CCSD(T) in a triple-zeta basis, and MP2 in a quadruple-zeta one, in the DFT code, 2 runs (29 to 32 atoms): 49 to 68 s each on one H200.", "CCSD(T) in a triple-zeta basis, and MP2 in a quadruple-zeta one, in the DFT code (3 atoms): 3 s on 4 vCPUs (AMD EPYC).", "PBE0-D3(BJ) single points of the two unrelaxed fragments, in the DFT code (29 atoms): 25 s on 8 vCPUs (AMD EPYC)."]}